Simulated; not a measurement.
{"formula": "CuMn2O4", "space_group": "Imma", "property": "magnetic ground state among collinear orders", "method": {"name": "r²SCAN+U (U = 1.7 eV on Mn)", "program": "dft", "known_error": "On oxides and halides with a U in our tests, it told rightly whether a magnet has a net moment or is an antiferromagnet in 158 of 184, missed measured ordered moments by 0.3 μB on average, and gave an order to 10 of 11 that really have none. Its competing phases and elements may have used any of our builds. Put on one zero, their energies agreed within 0.13 meV per atom in nine of ten, but about one magnetic run in fifty ended in another state."}, "notes": ["The moments are spins alone, and a site's is that within a sphere whose radius is about 0.4 of its atom's shortest bond.", "A label such as Mn1 counts that element's sites, in the structure's order.", "r²SCAN binds monovalent Cu in oxides too weakly against divalent Cu and the metal, by about 0.1 eV for each Cu atom in our test against measurement. So it makes Cu₂O unstable against CuO and Cu, though the real one is stable."], "caution": "Some of these results are doubtful; see the notes after them.", "values": {"magnetic_order": "ferrimagnetic", "kind_of_order_is_decided_in_this_method": true, "net_moment_μB_per_formula_unit": 7.0, "magnetisation_T": 1.09, "site_moments_μB": {"Cu": -0.63, "Mn1": 2.87, "Mn2": 3.97, "O1": -0.15}, "list_of_orders": [{"order": "the ground state's order (spins opposed in none of the Cu–Cu pairs at 2.86 Å, none of the Mn1–Mn1 pairs at 2.89 Å, all of the Cu–Mn1 pairs at 3.07 Å, all of the Cu–Mn2 pairs at 3.36 Å and all at 3.92 Å)", "energy_meV_per_magnetic_atom": -68}, {"order": "spins opposed in half of the Cu–Cu pairs at 2.86 Å, none of the Mn1–Mn1 pairs at 2.89 Å, 3/4 of the Cu–Mn1 pairs at 3.07 Å, 3/4 of the Cu–Mn2 pairs at 3.36 Å and 1/4 at 3.92 Å", "energy_meV_per_magnetic_atom": -47}, {"order": "spins opposed in none of the Cu–Cu pairs at 2.86 Å, none of the Mn1–Mn1 pairs at 2.89 Å, all of the Cu–Mn1 pairs at 3.07 Å, half of the Cu–Mn2 pairs at 3.36 Å and half at 3.92 Å", "energy_meV_per_magnetic_atom": -47}, {"order": "spins opposed in all of the Cu–Cu pairs at 2.86 Å, all of the Mn1–Mn1 pairs at 2.89 Å, half of the Cu–Mn1 pairs at 3.07 Å, half of the Cu–Mn2 pairs at 3.36 Å and half at 3.92 Å", "energy_meV_per_magnetic_atom": -23}, {"order": "parallel spins", "energy_meV_per_magnetic_atom": 0}]}, "structure": {"cell": {"a": 5.7, "b": 5.774, "c": 9.13}, "sites": [["Cu", "4c", 0.25, 0.25, 0.25], ["Mn", "4a", 0, 0, 0], ["Mn", "4e", 0, 0.25, 0.649], ["O", "8h", 0, 0.0232, 0.2117], ["O", "8i", 0.2231, 0.25, 0.9901]], "relaxed_in": "r²SCAN+U (U = 1.7 eV on Mn)", "starting_structure": "a calculated one from the Materials Project"}, "ground_state": {"method": "r²SCAN+U", "program": "dft", "energy_above_hull_meV_per_atom": 37}, "notes_on_the_results": {"notes": ["By their coarse meshes of k-points, the list's energies can be several meV off.", "Another structure of this formula, one from the Materials Project in space group Imma too but with its atoms arranged differently, lies 8 meV per atom below the crystal.", "Spins are parallel out to 2.89 Å, and opposed in all of the Cu–Mn1 pairs at 3.05 Å and in all of the Cu–Mn2 pairs at 3.35 Å.", "This is the lowest state found from 24 collinear starts. The list's distances and energies, per Cu or Mn atom, are from rougher runs with fewer k-points, on the structure relaxed from parallel spins. With the two compared states relaxed and with the full k-points, this state lies 69 meV per Cu or Mn atom below parallel spins. The list leaves out further states, from −41 up.", "The electrons with a U may settle in several states, and this is the lowest that a search found in this cell.", "The crystal has moments on Cu, which has no U, and in our tests on such compounds so narrow a gap in r²SCAN+U was typically a seventh of HSE06's."]}}